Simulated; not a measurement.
{"subject": "Segregation of Si in place of Ru to the Σ5 (310)[001] symmetric tilt boundary of RuAl (CsCl type)", "series": ["Guests in place of Ru at the Σ5 (310)[001] symmetric tilt boundary of RuAl (CsCl type), in which the guest changes", "Si in place of Ru at the grain boundaries of RuAl (CsCl type), in which the boundary changes"], "method": "Plane-wave PAW r²SCAN, at a cutoff of 450 eV, with no spin–orbit coupling, zero-point energy or entropy. The periodic cell has 156 sites and one guest for every 0.84 nm² of the boundary, 8.9 Å from its images. Its size is fixed, and its second boundary, whose atoms are held, is 12.5 Å away. The learned potential PET-MAD proposed forms at the boundary from 50 starts. r²SCAN relaxed 4 of those forms, mostly the likeliest to be lowest. The perfect crystal, in a cell of 128 sites, was searched likewise. Throughout, the perfect crystal included, the guest replaces one Ru atom. It may prefer another sort of site, which isn't compared here. A guest beside a vacancy wasn't tried, and a large one may lie lower there. Relaxations ran to 0.015 eV/Å, looser than the program's default, on 4 k-points with a Gaussian smearing of 0.25 eV. Each energy is a single point on 26 k-points, at a smearing of 0.15 eV, with a search for lower electronic states, extrapolated to no smearing. In those the program solves a few k-points and interpolates to the rest, which isn't its default, and the search's trials take a coarser mesh. The other cells' meshes are about as dense. The other methods are such single points on r²SCAN's lowest structures, scaled to their own volume of RuAl: PBEsol (360 eV, lengths × 0.9975) and RPBE (360 eV, lengths × 1.0131). Neighbours are an element's atoms up to 1.25 times as far as its nearest. A segregation energy is a form's energy less that of the guest's lowest form in the perfect crystal, so a negative one means that the boundary binds it. The perfect crystal's lowest form was also relaxed in r²SCAN in a cell of 432 sites. That changes its lowest energy by -0.11 eV in r²SCAN, and the segregation energies count from there. PBEsol and RPBE take r²SCAN's change. Whether the guest would dissolve or precipitate isn't tested.", "known_errors": "In our tests on 6 cases in conducting compounds, twice the area moved the lowest segregation energy by 0.03 eV on average (3% of the mean size, and at most 0.05 eV), and the change in the work of separation by 0.02 eV on average (2% of the mean size, and at most 0.03 eV). Harder searches on other potentials found a form over 0.05 eV lower, in the bulk or at the boundary, in 1 of 20 random cases, and on the faces in 1 of 20. The wider cells were of NiAl, RuAl and TiN, the searches were in those, ZrN and TaN, and neither had a silicide or an antisite. ", "lab_check": "Too few measurements could be compared to pass or fail our segregation energies in conducting compounds. Against the only one, a loosely measured free energy in NiAl, r²SCAN bound the guest too strongly, by 438% of the measured size.", "clean_boundary": {"method": "r²SCAN", "crystal": "CsCl type", "sigma": 5, "disorientation_deg": 36.87, "energy_J_m2": 1.424, "excess_volume_A": 0.25, "work_of_separation_J_m2": 3.66, "roomiest_hole_radius_A": 2.05, "roomiest_hole_radius_in_the_bulk_A": 1.67, "repeat_in_coincidence_cells": 1, "found_by": "A search of 759 trials on interatomic potentials, ranked by the learned PET-MAD, varied the grains' slide, the boundary's number of atoms and its repeat, at the crystal's composition. r²SCAN relaxed the lowest candidates, and this is the lowest of those that ended soundly, or the simplest that ties with it."}, "in_the_perfect_crystal": [{"form": "in place of Ru", "r²SCAN": {"site_without_the_guest": {"neighbours": "8 Al at a mean 2.58 Å and 6 Ru at a mean 2.98 Å", "Voronoi_volume_A3": 13.3}, "guest_to_neighbours_A": {"Al": [2.71, 2.71, 2.71, 2.71, 2.71, 2.71, 2.71, 2.71], "Ru": [2.87, 2.88, 2.88, 2.88, 2.88, 2.88]}, "guest_Voronoi_volume_A3": 14.2, "largest_move_of_the_host_A": 0.13, "guest_Bader_charge_e": -0.94}}], "at_the_boundary": [{"form": "in place of Ru, 0.3 Å from the plane (the roomiest site)", "such_places_per_nm2": 3.55, "r²SCAN": {"site_without_the_guest": {"neighbours": "3 Al at a mean 2.52 Å and 6 Ru at a mean 2.77 Å", "Voronoi_volume_A3": 15.1}, "guest_off_that_site_A": 0.76, "guest_to_neighbours_A": {"Ru": [2.3, 2.3, 2.43, 2.43], "Al": [2.45, 2.57, 2.88]}, "guest_Voronoi_volume_A3": 14.6, "largest_move_of_the_host_A": 0.24, "guest_Bader_charge_e": 0.19, "segregation_energy_eV": -1.55}}, {"form": "in place of Ru, 1.7 Å from the plane", "such_places_per_nm2": 3.55, "r²SCAN": {"site_without_the_guest": {"neighbours": "6 Al at a mean 2.57 Å and 7 Ru at a mean 2.86 Å", "Voronoi_volume_A3": 13.3}, "guest_to_neighbours_A": {"Ru": [2.4, 2.52, 2.62, 2.69, 2.79], "Al": [2.54, 2.57, 2.59, 2.64, 2.68, 2.71]}, "guest_Voronoi_volume_A3": 13.1, "largest_move_of_the_host_A": 0.51, "guest_Bader_charge_e": -0.41, "segregation_energy_eV": -0.34}}, {"form": "in place of Ru, 0.6 Å from the plane", "such_places_per_nm2": 3.55, "r²SCAN": {"site_without_the_guest": {"neighbours": "8 Al at a mean 2.77 Å and 7 Ru at a mean 3.01 Å", "Voronoi_volume_A3": 14.9}, "guest_off_that_site_A": 0.74, "guest_to_neighbours_A": {"Ru": [2.36, 2.39, 2.44, 2.68], "Al": [2.58, 2.59, 2.76, 2.79, 3.05]}, "guest_Voronoi_volume_A3": 14.9, "largest_move_of_the_host_A": 0.29, "guest_Bader_charge_e": -0.05, "segregation_energy_eV": 0.19}}, {"form": "in place of Ru, 2.3 Å from the plane (the tightest site)", "such_places_per_nm2": 3.55, "r²SCAN": {"site_without_the_guest": {"neighbours": "8 Al at a mean 2.52 Å and 6 Ru at a mean 3.07 Å", "Voronoi_volume_A3": 12.7}, "guest_off_that_site_A": 0.4, "guest_to_neighbours_A": {"Ru": [2.41, 2.72, 2.93, 2.93], "Al": [2.53, 2.53, 2.56, 2.56, 2.64, 2.64, 2.72, 2.72]}, "guest_Voronoi_volume_A3": 13.1, "largest_move_of_the_host_A": 0.21, "guest_Bader_charge_e": -1.08, "segregation_energy_eV": 0.86}}], "lowest_form": {"segregation_energy_eV": {"r²SCAN": -1.55, "PBEsol": -1.55, "RPBE": -1.52}, "agreement": "The methods agree on the sign. In r²SCAN, PBEsol and RPBE the boundary binds the guest. They span 0.03 eV, or 2% of the largest."}, "cohesion": {"method": "The cell is parted at the weakest cut that was found for the clean boundary (others may be as weak) by 13 Å of vacuum, with a dipole correction, and relaxed. The change in the work of separation is the guest's energy on the faces less that in its lowest form at the boundary (Rice and Wang's measure), so a positive one strengthens it and a negative one embrittles it. This is ideal brittle parting, with no plasticity, and it matters only as far as the guest gathers there. r²SCAN relaxed 1 of the potential's forms on the faces.", "lab_check": "Too few measurements could be compared to pass or fail our changes to cohesion in conducting compounds. r²SCAN had the right sign for 0 of 2 guests that mechanical tests find to strengthen NiAl's boundaries, or for 2 of 2 with the guest left where the cut finds it. No other compound was checked.", "doubts": ["Some of these results are doubtful; see the notes after them."], "with_the_guest_in_its_lowest_form_on_or_just_under_either_face": {"form": "in place of Ru, 0.3 Å beneath the outermost plane of a face that ends in Ru", "r²SCAN": {"site_without_the_guest": {"neighbours": "6 Ru at a mean 2.68 Å and 2 Al at a mean 2.99 Å"}, "guest_off_that_site_A": 0.35, "guest_to_neighbours_A": {"Ru": [2.37, 2.37, 2.41, 2.41], "Al": [2.77, 3.05]}, "largest_move_of_the_host_A": 0.14, "guest_Bader_charge_e": 0.41, "change_in_work_function_eV": -0.01, "segregation_energy_eV": -3.04}, "change_in_work_of_separation_eV_per_guest": {"r²SCAN": -1.49, "PBEsol": -1.37, "RPBE": -1.24}, "at_this_coverage": {"r²SCAN": {"J_m2": -0.28, "percent_of_the_clean_work": -7.7}}, "agreement": "The methods agree on the sign. In r²SCAN, PBEsol and RPBE it lowers the work of separation of the boundary. They span 0.25 eV, or 17% of the largest."}, "with_the_guest_left_where_that_cut_finds_it": "the same form", "notes_on_the_results": {"doubts": ["In r²SCAN, PBEsol and RPBE, on the faces, the cell without the guest is magnetic, and the guest can change its moments."]}}, "structure": {"about": "The lowest form at the boundary, relaxed in r²SCAN, in Å, from the guest outwards. The boundary is normal to z.", "cell": [[8.949, 0.0, 0.0], [0.0, 9.433, 0.0], [0.0, 0.0, 25.033]], "atoms": "Si 0.00 0.00 0.00; Ru -1.53 1.05 1.37; Ru 1.52 1.05 1.38; Ru 1.50 -1.89 0.26; Ru -1.50 -1.89 0.26; Al 0.00 -1.55 -1.89; Al 0.00 -0.79 2.44; Al 0.00 2.84 0.48; Al 0.00 1.48 -2.68; Ru 3.20 0.52 -0.67; Ru -3.20 0.52 -0.67; Al -2.98 -1.60 -1.81; Al 2.98 -1.60 -1.81; Al 0.00 -3.47 1.68; Al 2.96 -0.83 2.32; Al -2.96 -0.83 2.32; Ru 1.51 -0.42 -3.52; Ru -1.51 -0.42 -3.53; Ru -1.52 3.25 -1.49; Ru 1.52 3.25 -1.49; Al 0.00 2.13 3.29; Al 3.02 2.88 0.55; Al -3.02 2.88 0.55; Al 0.00 -4.14 -0.84; Al 2.97 1.56 -2.85; Al -2.97 1.56 -2.85; Ru -1.51 0.24 4.21; Ru 1.51 0.24 4.21; Ru 1.49 -3.35 -2.64; Ru -1.49 -3.35 -2.64; Ru 1.49 -2.59 3.40; Ru -1.50 -2.59 3.40; Ru -1.49 3.98 2.22; Ru 1.49 3.98 2.22; Ru -4.47 -1.74 0.31; Ru 4.47 1.02 1.49; Al 3.00 -3.49 1.68; Al -3.00 -3.49 1.68; Al 2.97 2.15 3.34; Al -2.97 2.15 3.34; Al 0.00 -2.31 -4.54; Al 2.99 -4.17 -0.86; Al -2.99 -4.17 -0.86; Ru 1.46 2.41 -4.56; Ru -1.46 2.41 -4.56; Al 0.00 0.48 -5.44; Al 0.00 4.20 -3.50; Al 0.00 -1.59 5.25; Ru 4.47 -0.39 -3.42; Ru 4.47 3.17 -1.50; Al 2.99 -2.31 -4.52; Al -3.00 -2.31 -4.52; Ru 4.47 0.23 4.19; Al 0.00 1.17 6.07; Ru 4.47 -2.58 3.40; Ru 4.47 -3.36 -2.64; Al 0.00 -4.52 4.23; Ru 1.48 3.08 5.19; Ru -1.49 3.08 5.19; Al 2.99 0.49 -5.45; Al -2.99 0.49 -5.45; Al 2.98 -1.60 5.26; Al -2.98 -1.60 5.26; Al 2.98 4.21 -3.54; Al -2.98 4.21 -3.54; Ru 4.47 3.98 2.28; Ru 1.49 -1.38 -6.40; Ru -1.50 -1.38 -6.40; Ru 4.47 2.42 -4.60; Al 2.98 1.17 6.08; Al -2.99 1.17 6.08; Al 2.97 -4.52 4.25; Al -2.98 -4.52 4.25; Ru 1.49 -4.23 -5.42; Ru -1.49 -4.23 -5.42; Ru 1.48 -3.51 6.14; Ru -1.49 -3.51 6.14; Al 0.00 3.37 -6.45; Ru 1.49 -0.66 7.11; Ru -1.49 -0.66 7.11; Ru 4.47 3.08 5.20; Ru 1.49 1.44 -7.34; Ru -1.49 1.44 -7.34; Al 2.96 3.37 -6.45; Al -2.97 3.37 -6.45; Ru 4.47 -1.38 -6.39; Al 0.00 -3.30 -7.28; Al 0.00 4.07 7.09; Ru 4.47 -4.23 -5.42; Al 0.00 -0.40 -8.29; Ru 1.49 2.15 7.94; Ru -1.49 2.15 7.94; Ru 4.47 -3.52 6.13; Al 0.00 -2.58 8.00; Ru 4.47 -0.66 7.12; Al 2.98 -3.31 -7.28; Al -2.98 -3.31 -7.28; Al 2.98 4.08 7.09; Al -2.98 4.08 7.09; Ru 4.47 1.45 -7.34; Al 2.98 -0.40 -8.29; Al -2.99 -0.40 -8.29; Al 2.98 -2.58 8.00; Al -2.98 -2.58 8.00; Al 0.00 0.37 9.00; Ru 4.47 2.15 7.95; Al 2.98 0.37 9.00; Al -2.98 0.37 9.00; Ru 1.49 4.29 -8.34; Ru -1.49 4.29 -8.34; Al 0.00 2.37 -9.20; Ru 1.49 -2.34 -9.14; Ru -1.49 -2.34 -9.14; Al 2.98 2.38 -9.20; Al -2.98 2.38 -9.20; Ru 1.49 -1.50 9.88; Ru -1.49 -1.50 9.88; Al 0.00 3.03 9.71; Ru 1.49 -4.44 9.05; Ru -1.49 -4.44 9.05; Ru 4.47 4.28 -8.33; Ru 1.49 0.52 -10.28; Ru -1.49 0.52 -10.28; Ru 4.47 -2.33 -9.13; Al 2.98 3.03 9.71; Al -2.98 3.03 9.71; Ru 4.47 -1.50 9.88; Al 0.00 -1.47 -10.86; Al 0.00 -4.12 -10.19; Ru 4.47 -4.44 9.05; Al 0.00 -3.25 10.71; Ru 4.47 0.52 -10.28; Ru 1.49 1.37 11.05; Ru -1.49 1.37 11.05; Al 2.98 -1.47 -10.86; Al -2.99 -1.47 -10.86; Al 2.98 -4.12 -10.19; Al -2.99 -4.12 -10.19; Al 2.98 -3.25 10.71; Al -2.99 -3.25 10.71; Al 0.00 -0.66 11.65; Ru 1.49 3.48 -11.13; Ru -1.49 3.48 -11.13; Ru 4.47 1.37 11.05; Al 2.98 -0.66 11.65; Al -2.99 -0.66 11.65; Al 0.00 1.65 -11.96; Al 2.98 1.65 -11.96; Al -2.99 1.65 -11.96; Ru 4.47 3.48 -11.13; Ru 0.00 4.09 11.91; Ru 1.49 -3.20 -12.21; Ru -1.49 -3.20 -12.21; Ru 2.98 4.09 11.91; Ru -2.99 4.09 11.91; Ru 4.47 -3.20 -12.21"}, "run_times": ["relaxations with the learned potential PET-MAD, which propose the guest's sites, 3 runs (128 to 156 atoms): 39 to 201 s each on 16 vCPUs (AMD EPYC, Intel Xeon).", "r²SCAN relaxation, 10 runs (128 to 156 atoms): 80 to 252 s each on 8 vCPUs (AMD EPYC).", "r²SCAN single point, with a search for lower electronic states, in the DFT code, 5 runs (128 to 156 atoms): 162 to 927 s each on 16 vCPUs (AMD EPYC).", "r²SCAN single point, with a search for lower electronic states, in the DFT code, 5 runs (128 to 156 atoms): 28 to 248 s each on one H200.", "PBEsol stresses of the perfect crystal, for its lattice, in the DFT code (2 atoms): 5 s on 16 vCPUs (AMD EPYC).", "PBEsol single point, with a search for lower electronic states, in the DFT code (128 atoms): 18 s on one H100.", "PBEsol single point, with a search for lower electronic states, in the DFT code, 5 runs (128 to 156 atoms): 17 to 104 s each on one H200.", "RPBE stresses of the perfect crystal, for its lattice, in the DFT code (2 atoms): 5 s on 16 vCPUs (AMD EPYC).", "RPBE single point, with a search for lower electronic states, in the DFT code, 4 runs (128 to 156 atoms): 18 to 67 s each on one H200.", "RPBE single point, with a search for lower electronic states, in the DFT code, 2 runs (128 to 156 atoms): 20 to 21 s each on one H100.", "r²SCAN relaxation, in which at least one calculation stopped for want of memory, 3 runs: 240 to 272 s each on 8 vCPUs (AMD EPYC).", "r²SCAN relaxation (156 atoms): 448 s on 16 vCPUs (AMD EPYC).", "r²SCAN relaxation, 3 runs (156 atoms): 22 to 31 s each on one H200.", "r²SCAN single point, with a search for lower electronic states, in the DFT code (156 atoms): 3,758 s on 32 vCPUs (AMD EPYC).", "r²SCAN single point, with a search for lower electronic states, in the DFT code, 3 runs (128 to 432 atoms): 35 to 188 s each on one H100.", "r²SCAN relaxation (432 atoms): 19 s on one H100."]}